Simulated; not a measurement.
{"formula": "CuSeO3", "space_group": "Pbca", "property": "band gap", "method": {"name": "HSE06, without phonons or spin–orbit coupling", "program": "dft", "known_error": "In our tests on nine magnetic oxides of copper, HSE06's gap was always wider than the measured one, by 1.4 eV on average."}, "notes": ["HSE06's band edges were sought on its k-mesh, at points where the ground state's bands lie at or near their edges, and where its own levels pointed to a narrower gap. So a place that symmetry doesn't fix is usually taken from those bands, and is only rough.", "Excitations within a partly filled d shell can absorb light far below this gap.", "Coordinates of k are in the reciprocal axes of the conventional cell.", "The remaining notes are on the crystal's structure and ground state.", "r²SCAN can choose the wrong magnetic order, or give one to a crystal that really has none."], "values": {"band_gap_eV": 3.46, "gap_type": "indirect, but nearly direct", "valence_top_at": "near k = (0, 0, 0.33)", "conduction_bottom_at": "zone-boundary point k = (0, 0.5, 0)", "least_direct_gap_eV": 3.48, "least_direct_gap_at": "near k = (0, 0.5, 0.27)", "sizes_of_the_largest_moments_within_atomic_spheres_μB": {"Cu": 0.76}}, "measured": ["Measured on CuSeO3 (phase not stated): band gap 3.9 eV.", "Measured on SeCuO3 (monoclinic, P21/c): ordered moment 0.46 μB (for Cu, 1.5 K, neutron diffraction).", "Measured on CuSeO3 (P21/c): ordered moment 0.73 μB (for Cu, the larger of two copper sites' moments, at 1.5 K, by neutron diffraction, on a powder and a single crystal)."], "structure": {"cell": {"a": 5.963, "b": 12.244, "c": 7.039}, "sites": [["Cu", "8c", 0.1518, 0.0927, 0.0751], ["Se", "8c", 0.1095, 0.1451, 0.5522], ["O", "8c", 0.0273, 0.5914, 0.1438], ["O", "8c", 0.1445, 0.5686, 0.5425], ["O", "8c", 0.2038, 0.2358, 0.9606]], "relaxed_in": "r²SCAN", "starting_structure": "a calculated one from the Materials Project"}, "ground_state": {"method": "r²SCAN", "program": "dft", "energy_above_hull_meV_per_atom": 0, "band_gap_eV": 1.26, "magnetic_order": "antiferromagnetic"}, "run_times": {"this_property": ["HSE06 single point with band energies (40 atoms, 18 k-points, bands at 8 k-points, spin-polarised): 1.9 min on 32 vCPUs (AMD EPYC)."]}}